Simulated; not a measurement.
{"formula": "La2Ir4ZnSb3", "space_group": "P-4m2", "property": "electric field gradients and quadrupole couplings", "method": {"name": "r²SCAN", "program": "dft", "known_error": "These runs use's own PAW data, which differ from the ground state's."}, "notes": ["The gradients are for atoms at rest. Vzz is the tensor's principal value of largest size. A coupling is the size of eQVzz/h, for the isotope's tabulated quadrupole moment Q (Stone, IAEA, INDC(NDS)-0833, 2021). A site's number counts its element's sites in the structure's order.", "Spin–orbit coupling is left out, which can move the gradients at and beside Ir and Sb. In our tests it moved some heavy elements' by next to nothing, and Bi's in Bi₂Se₃ by over half."], "caution": "Some of these results are doubtful; see the notes after them.", "structure": {"cell": {"a": 4.379, "c": 10.915}, "sites": [["La", "2g", 0, 0.5, 0.2599], ["Ir", "1a", 0, 0, 0], ["Ir", "1b", 0.5, 0.5, 0], ["Ir", "2g", 0, 0.5, 0.6293], ["Zn", "1c", 0.5, 0.5, 0.5], ["Sb", "1d", 0, 0, 0.5], ["Sb", "2g", 0, 0.5, 0.8639]], "relaxed_in": "r²SCAN", "starting_structure": "a calculated one from the Alexandria database"}, "values": {"sites": {"La": {"Vzz_1e21_V_per_m2": 5.11, "asymmetry": 0.01, "isotope": "139La", "quadrupole_coupling_size_MHz": 25.4, "highest_NQR_line_MHz": 5.45}, "Ir1": {"Vzz_1e21_V_per_m2": -14.5, "asymmetry": 0.0, "Vzz_axis": "along c", "isotope": "191Ir", "quadrupole_coupling_size_MHz": 286, "highest_NQR_line_MHz": 143}, "Ir2": {"Vzz_1e21_V_per_m2": -12.1, "asymmetry": 0.0, "Vzz_axis": "along c", "isotope": "191Ir", "quadrupole_coupling_size_MHz": 239, "highest_NQR_line_MHz": 119}, "Ir3": {"Vzz_1e21_V_per_m2": 21.6, "asymmetry": 0.64, "Vzz_axis": "at right angles to c", "isotope": "191Ir", "quadrupole_coupling_size_MHz": 426, "highest_NQR_line_MHz": 227}, "Zn": {"Vzz_1e21_V_per_m2": -0.29, "asymmetry": 0.0, "isotope": "67Zn", "quadrupole_coupling_size_MHz": 0.859, "highest_NQR_line_MHz": 0.258}, "Sb1": {"Vzz_1e21_V_per_m2": -2.27, "asymmetry": 0.0, "isotope": "121Sb", "quadrupole_coupling_size_MHz": 29.8, "highest_NQR_line_MHz": 8.94}, "Sb2": {"Vzz_1e21_V_per_m2": -7.06, "asymmetry": 0.34, "isotope": "121Sb", "quadrupole_coupling_size_MHz": 92.7, "highest_NQR_line_MHz": 27.2}}}, "ground_state": {"method": "r²SCAN", "program": "dft", "energy_above_hull_meV_per_atom": 13, "magnetic_order": "none"}, "notes_on_the_results": {"notes": ["By Löwdin's projections in the DFT code, Ir1's d orbitals hold 8.20 electrons, and dxy + dx²−y² − (dxz + dyz)/2 − dz² is −0.18, with z along the axis of Vzz; Ir2's d orbitals hold 8.19 electrons, and dxy + dx²−y² − (dxz + dyz)/2 − dz² is −0.13, with z along the axis of Vzz; Ir3's d orbitals hold 8.35 electrons, and dxy + dx²−y² − (dxz + dyz)/2 − dz² is −0.07, with z along the axis of Vzz. These counts move charge from anions to cations, so they compare only between sites with like neighbours, and to about 0.03 electron. A positive imbalance makes Vzz more positive, but uneven p orbitals, which aren't counted, often outweigh it.", "The gradient at Ir1, Ir2 and Ir3 is less sure than the known error says.", "At La, Zn, Sb1 and Sb2, a coarser mesh of k-points may change the gradient by up to a quarter, or by 0.04 × 10²¹ V/m² where it is small."]}, "run_times": {"this_property": ["r²SCAN single point with electric field gradients (10 atoms, 1,960 k-points): 6.3 min on 4 vCPUs (Intel Xeon).", "r²SCAN single point with electric field gradients on a coarser k-mesh as a check (10 atoms, 968 k-points): 86 s on 4 vCPUs (Intel Xeon).", "r²SCAN single point (10 atoms, 432 k-points): 53 s on 4 vCPUs (AMD EPYC).", "Together these used 34 vCPU-minutes."]}}